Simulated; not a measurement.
{"formula": "K3PdIn3O8", "space_group": "R-3m", "property": "refractive index and optical absorption", "method": {"name": "r²SCAN by independent particles, moved to HSE06's gap, without excitons, local fields, phonons or spin–orbit coupling", "program": "dft", "known_error": "In our tests on 54 crystals with direct gaps over 1.2 eV, it missed the refractive index measured below the gap by 3% on average, while Abbe numbers were about a quarter too high, and absorption near the edge was often only half the measured."}, "notes": ["If this gap lies between the filled and the empty d levels of Pd, excitations within that shell can absorb light far below it.", "The onsets share the error of HSE06's gap. We have no test on such crystals, and in our tests on nine compounds of Pd, Pt or Ir without moments, none an oxide, fluoride or chloride, HSE06 missed the measured gap by 0.3 eV on average, either way.", "Coordinates of k are in the reciprocal axes of the conventional cell.", "The remaining notes are on the crystal's structure and ground state.", "The gap of an oxide of Zn, Cd, In or tetravalent Sn in r²SCAN is often half the real one."], "structure": {"cell": {"a": 6.479, "c": 18.48}, "sites": [["K", "9d", 0.5, 0, 0.5], ["Pd", "3a", 0, 0, 0], ["In", "9e", 0.5, 0, 0], ["O", "6c", 0, 0, 0.2725], ["O", "18h", 0.1555, 0.8445, 0.0579]], "relaxed_in": "r²SCAN", "starting_structure": "a guess, made by putting other elements into another crystal's structure, and relaxing or resizing it with learned potentials"}, "values": {"refractive_index_at_long_wavelengths": 1.97, "electronic_permittivity": 3.88, "refractive_index_at_589_nm": 2.04, "refractive_index_at_589_nm_by_polarisation": {"across c": 2.1, "along c": 1.91}, "birefringence_at_long_wavelengths": 0.164, "birefringence_at_589_nm": 0.195, "abbe_number": 19, "onset_of_direct_absorption_at_1_per_μm_eV": 3.83, "onset_above_band_gap_eV": 0.73, "onset_of_direct_absorption_at_10_per_μm_eV": 4.19, "direct_absorption_at_589_nm_per_μm": 0, "efficiency_of_an_ideal_solar_cell_0.5_μm_thick_by_direct_absorption_percent": 0.5}, "ground_state": {"method": "r²SCAN", "program": "dft", "energy_above_hull_meV_per_atom": 0, "magnetic_order": "none"}, "notes_on_the_results": {"notes": ["Every transition is moved up by 1.27 eV, which makes the least direct gap 3.57 eV, as in HSE06. The band gap in HSE06 is 3.10 eV, and without phonons nothing is absorbed between the two.", "The transition across r²SCAN's least direct gap, at a point near k = (0.07, 0.46, 1), is forbidden or nearly so: its Kane energy 2|p|²/m is under 0.01 eV. The first transition at that point whose mean Kane energy is 1 eV or more lies 1.35 eV higher.", "Some polarisation reaches 1 per μm at 3.62 eV, and at 3.91 eV all of them do, a spread of 0.29 eV. By axis, it is first reached at 3.82 eV across c and 3.62 eV along c. In between, the strongest absorption falls back to 0.74 per μm, at 3.74 eV.", "Up to 11 eV, the mean ε₂, smoothed by 0.1 eV, has peaks of 5.0 at 5.1 eV, 4.8 at 6.1 eV, 1.9 at 7.6 eV and 2.8 at 10.1 eV.", "Sunlight (AM1.5G) offers 1.3 mA/cm² above the band gap of 3.10 eV, of which a film 500 nm thick on a mirror, with no reflection at its front, absorbs 0.2 by direct transitions. With only the radiative loss of a perfect absorber with that gap, a film's efficiency would be 0.5%. With so indirect a gap a real film also absorbs with a phonon's help, as silicon does, and could be far more efficient."]}, "run_times": {"this_property": ["HSE06 single point with band energies (15 atoms, 50 k-points, bands at 3 k-points): 21 s on 16 vCPUs (AMD EPYC).", "r²SCAN single point with independent-particle optics (15 atoms, 108 k-points, 119 bands, k·p interpolation between the k-points): 93 s on 4 vCPUs (Intel Xeon).", "r²SCAN single point with independent-particle optics (15 atoms, 108 k-points, 1 k-point for the optics, 28 empty bands): 23 s on 4 vCPUs (Intel Xeon).", "Together these used 13 vCPU-minutes."]}}